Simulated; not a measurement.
{"formula": "MgNbIrCu", "space_group": "F-43m", "property": "magnetic moments under pressure", "method": {"name": "r²SCAN, from cells of slightly less and more volume with the shape and atoms relaxed, at 0 K", "program": "dft", "known_error": "In our tests of r²SCAN on three strongly magnetic metals, the net moment's fall with pressure was within 12% of the measured one in two of them, but three times too small in YFe₂, and in 29 crystals whose d ln m/d ln V was 1 or more, another meta-GGA found no magnetic order in half, and typically differed by a factor of two in the rest."}, "notes": ["The values leave out spin–orbit coupling."], "caution": "The crystal's structure or ground state is in some doubt; see the notes after the results.", "values": {"log_moment_slope_with_log_volume": null, "hydrostatic_bulk_modulus_GPa": 176}, "structure": {"cell": {"a": 6.244}, "sites": [["Mg", "4a", 0, 0, 0], ["Nb", "4b", 0.5, 0.5, 0.5], ["Ir", "4c", 0.25, 0.25, 0.25], ["Cu", "4d", 0.75, 0.75, 0.75]], "relaxed_in": "r²SCAN", "starting_structure": "a calculated one from the Alexandria database"}, "ground_state": {"method": "r²SCAN", "program": "dft", "energy_above_hull_meV_per_atom": 102, "magnetic_order": "ferromagnetic", "kind_of_order_is_decided_in_this_method": false}, "notes_on_the_results": {"notes": ["With 2% less and more volume (steps of 0.02 in ln V), and the shape and atoms relaxed, in the same magnetic order, the pressure changes by +3.67 and −3.36 GPa, which is a bulk modulus of 176 GPa.", "The moments are too weak for a slope, at 0.042 μB per atom. From the squeezed cell to the stretched one, the integral of the spin density's size is 0.000, 0.042 and 0.066 μB per atom.", "The remaining notes are on the crystal's structure and ground state.", "The magnetic order is undecided, since the lowest states are too close to rank with confidence. DFT often gives a metal weak moments that the real one lacks, so this one's may not be real.", "The moments vanish in a run with spin–orbit coupling, so the magnetic order that is given may exist only without it."]}, "run_times": {"this_property": ["r²SCAN relaxation in a fixed cell, 4 runs (4 atoms, 15×15×15 k-mesh, spin-polarised, 1 step): 12 to 21 s each on 16 vCPUs (Intel Xeon), summing to 64 s."]}}